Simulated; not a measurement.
{"material": "β-Al₁.₅Ga₀.₅O₃/β-AlGaO₃ on β-Al₁.₅Ga₀.₅O₃(−201)", "family": "junctions of β-Ga₂O₃'s alloys", "design": {"substrate": "beta-Al1.5Ga0.5O3", "face": "-201", "first": "beta-Al1.5Ga0.5O3", "second": "beta-AlGaO3"}, "junction": "β-Al₁.₅Ga₀.₅O₃/β-AlGaO₃ on β-Al₁.₅Ga₀.₅O₃(−201)", "structure": "β-gallia", "substrate": "β-Al₁.₅Ga₀.₅O₃", "face": "(−201)", "method": {"program": "dft", "version": "0.2.0 for most permittivities and relaxations of superlattices", "settings": "PAW at 520 eV. Each layer is relaxed in r²SCAN as a strained bulk crystal. Its band edges are those of a dielectric-dependent hybrid, which is PBE0 with its share of exact exchange set once to the inverse of the layer's electronic permittivity in r²SCAN. r²SCAN adds the shifts from a finer k-mesh and from spin–orbit coupling. The potentials at the atoms of an r²SCAN superlattice line up the two layers, whose middles are held while the interfaces relax, and the barriers are the mean of its two interfaces'."}, "check_against_measurements": {"summary": "The barrier for electrons was compared with 10 measured junctions of β-(Al,Ga)₂O₃ on β-Ga₂O₃ (Bhuiyan et al., 2020, 2021 and 2023; Wakabayashi et al., 2018), each a valence offset from photoemission plus measured gaps, with up to 52% Al, which was rounded to eighths. Its mean error was 0.07 eV in a value and 0.12 eV in a change between two junctions, but nine of the ten come from one laboratory and are uncertain by 0.15 to 0.2 eV, and four are on (100), which isn't offered here since its calculated value depends by up to 0.2 eV on where the alloy's cell is cut. The barrier for holes, on which the type of alignment rests, failed its check, and the face's effect, alloys with In or more Al, other substrates and the gaps are unchecked.", "properties": {"barrier for electrons": {"bar": "met", "least_change_taken_as_resolved": "0.2 eV"}}, "failed": {"barrier for holes": "an error in a change of 0.133 eV, against a bar of 0.06 and 0.125 for predicting no change"}}, "warnings": "An alloy is one small ordered cell, the interfaces are undoped, and the atoms don't vibrate. Whether a layer could be grown, or would relax its strain, separate or take another structure, is untested.", "definitions": "The barrier for electrons is the second layer's conduction edge less the first's, and that for holes is the first's valence edge less the second's. Of the four methods, the last is the result, and the only one that the check against measurements speaks of. The substrate only sets the lattice in the plane. Strain is positive under tension, against a lattice that in an alloy is interpolated linearly between calculated ones.", "barriers_from_the_first_layer_into_the_second_eV": {"r²SCAN": {"electrons": -0.382, "holes": -0.041}, "HSE06": {"electrons": -0.351, "holes": -0.051}, "dielectric-dependent hybrid": {"electrons": -0.414, "holes": -0.17}, "that hybrid with spin–orbit coupling": {"electrons": -0.414, "holes": -0.17}}, "calculated_alignment": "straddling (type I)", "layers": [{"material": "β-Al₁.₅Ga₀.₅O₃", "is_an_ordered_model_of_an_alloy": true, "strains_along_the_cell_vectors_in_the_plane_percent": [0.0, 0.0], "principal_strains_in_the_plane_percent": [0.0, 0.0], "strain_along_the_growth_percent": -0.07, "mean_bonds_A": {"Al–O": 1.928, "Al–O in tetrahedra": 1.771, "Ga–O in tetrahedra": 1.837}, "electronic_permittivity_r2scan": 3.16, "share_of_exact_exchange": 0.317, "orbitals_of_the_edges_r2scan": {"valence": {"O 2p": 0.98, "Al 3p": 0.01}, "conduction": {"O 2s": 0.3, "O 2p": 0.085, "Al 3s": 0.257, "Al 3p": 0.016, "Ga 4s": 0.339}}, "gap_eV": {"r²SCAN": 4.451, "HSE06": 5.583, "dielectric-dependent hybrid": 7.043, "that hybrid with spin–orbit coupling": 7.043}, "structure_before_relaxing_A": {"symbols": ["O", "O", "O", "O", "O", "O", "O", "O", "O", "O", "O", "O", "Al", "Al", "Al", "Al", "Al", "Ga", "Al", "Ga"], "cell": [[14.325153, 0.0, 0.0], [0.0, 2.942, 0.0], [3.343891, 0.0, 4.57529]], "positions": [[3.203876, 0.0, 0.992838], [10.366453, 1.471, 0.992838], [12.697159, 0.0, 1.006564], [5.534582, 1.471, 1.006564], [7.991407, 0.0, 1.212452], [15.153984, 1.471, 1.212452], [9.677637, 0.0, 3.362838], [2.515061, 1.471, 3.362838], [4.971885, 0.0, 3.568726], [12.134462, 1.471, 3.568726], [14.465169, 0.0, 3.582452], [7.302592, 1.471, 3.582452], [4.890615, 0.0, 0.027452], [12.053192, 1.471, 0.027452], [12.778429, 0.0, 4.547839], [5.615852, 1.471, 4.547839], [14.323288, 0.0, 1.761487], [7.160711, 1.471, 1.761487], [3.345757, 0.0, 2.813804], [10.508333, 1.471, 2.813804]]}, "structure_after_relaxing_A": {"symbols": ["O", "O", "O", "O", "O", "O", "O", "O", "O", "O", "O", "O", "Al", "Al", "Al", "Al", "Al", "Ga", "Al", "Ga"], "cell": [[14.325153, 0.0, 0.0], [0.0, 2.942, 0.0], [3.348501, 0.0, 4.571958]], "positions": [[3.188317, -0.0, 1.02636], [10.414998, 1.471, 0.946101], [12.755932, 0.0, 0.943099], [5.495073, 1.471, 0.998273], [8.058493, 0.0, 1.163634], [15.134179, 1.471, 1.226789], [9.615161, -0.0, 3.408324], [2.539475, 1.471, 3.345169], [4.917722, -0.0, 3.628859], [12.178581, 1.471, 3.573685], [14.485337, 0.0, 3.545599], [7.258656, 1.471, 3.625858], [4.839813, -0.0, 0.031655], [12.090668, 1.471, -0.023283], [12.83384, 0.0, 4.540303], [5.582986, 1.471, 4.595241], [14.320779, -0.0, 1.751688], [7.15176, 1.471, 1.763089], [3.352875, 0.0, 2.82027], [10.521894, 1.471, 2.808869]]}}, {"material": "β-AlGaO₃", "is_an_ordered_model_of_an_alloy": true, "strains_along_the_cell_vectors_in_the_plane_percent": [-0.95, -1.08], "principal_strains_in_the_plane_percent": [-1.08, -0.95], "strain_along_the_growth_percent": 0.53, "mean_bonds_A": {"Al–O": 1.921, "Ga–O in tetrahedra": 1.837}, "electronic_permittivity_r2scan": 3.33, "share_of_exact_exchange": 0.3, "orbitals_of_the_edges_r2scan": {"valence": {"O 2p": 0.983, "Ga 4p": 0.006}, "conduction": {"O 2s": 0.31, "O 2p": 0.06, "Al 3s": 0.191, "Ga 4s": 0.427, "Ga 4p": 0.011}}, "gap_eV": {"r²SCAN": 4.028, "HSE06": 5.182, "dielectric-dependent hybrid": 6.458, "that hybrid with spin–orbit coupling": 6.459}, "structure_before_relaxing_A": {"symbols": ["O", "O", "O", "O", "O", "O", "O", "O", "O", "O", "O", "O", "Al", "Al", "Al", "Al", "Ga", "Ga", "Ga", "Ga"], "cell": [[14.325153, 0.0, 0.0], [0.0, 2.942, 0.0], [3.391603, 0.0, 4.64193]], "positions": [[3.214229, 0.0, 1.007299], [10.376806, 1.471, 1.007299], [12.707656, 0.0, 1.021225], [5.545079, 1.471, 1.021225], [8.004051, 0.0, 1.230112], [15.166627, 1.471, 1.230112], [9.712705, 0.0, 3.411819], [2.550129, 1.471, 3.411819], [5.009101, 0.0, 3.620706], [12.171677, 1.471, 3.620706], [14.502527, 0.0, 3.634631], [7.33995, 1.471, 3.634631], [4.890902, 0.0, 0.027852], [12.053478, 1.471, 0.027852], [12.825854, 0.0, 4.614079], [5.663278, 1.471, 4.614079], [14.341657, 0.0, 1.787143], [7.17908, 1.471, 1.787143], [3.3751, 0.0, 2.854787], [10.537676, 1.471, 2.854787]]}, "structure_after_relaxing_A": {"symbols": ["O", "O", "O", "O", "O", "O", "O", "O", "O", "O", "O", "O", "Al", "Al", "Al", "Al", "Ga", "Ga", "Ga", "Ga"], "cell": [[14.325153, 0.0, 0.0], [0.0, 2.942, 0.0], [3.362864, 0.0, 4.637975]], "positions": [[3.21363, 0.0, 0.976182], [10.376206, 1.471, 0.976182], [12.672065, 0.0, 0.990446], [5.509488, 1.471, 0.990446], [8.041807, 0.0, 1.192276], [15.204384, 1.471, 1.192276], [9.64621, -0.0, 3.445699], [2.483633, 1.471, 3.445699], [5.015952, -0.0, 3.647529], [12.178529, 1.471, 3.647529], [14.474387, -0.0, 3.661793], [7.311811, 1.471, 3.661793], [4.877242, 0.0, 0.007213], [12.039818, 1.471, 0.007213], [12.810775, -0.0, 4.630762], [5.648199, 1.471, 4.630762], [14.308444, -0.0, 1.801894], [7.145867, 1.471, 1.801894], [3.379573, 0.0, 2.836081], [10.54215, 1.471, 2.836081]]}}], "superlattice": {"thicknesses_A": {"β-Al₁.₅Ga₀.₅O₃": 13.7, "β-AlGaO₃": 13.9}, "atoms_held": [1, 4, 7, 10, 13, 16, 19, 22, 25, 28, 31, 34, 37, 40, 43, 46, 49, 52, 55, 58, 61, 64, 67, 70, 73, 76, 79, 82, 85, 88, 91, 94, 97, 100, 103, 106, 109, 112, 115, 118], "structure_before_relaxing_A": {"symbols": ["O", "O", "O", "O", "O", "O", "O", "O", "O", "O", "O", "O", "O", "O", "O", "O", "O", "O", "O", "O", "O", "O", "O", "O", "O", "O", "O", "O", "O", "O", "O", "O", "O", "O", "O", "O", "Al", "Al", "Al", "Al", "Al", "Al", "Al", "Al", "Al", "Al", "Al", "Al", "Al", "Al", "Al", "Ga", "Ga", "Ga", "Al", "Al", "Al", "Ga", "Ga", "Ga", "O", "O", "O", "O", "O", "O", "O", "O", "O", "O", "O", "O", "O", "O", "O", "O", "O", "O", "O", "O", "O", "O", "O", "O", "O", "O", "O", "O", "O", "O", "O", "O", "O", "O", "O", "O", "Al", "Al", "Al", "Al", "Al", "Al", "Al", "Al", "Al", "Al", "Al", "Al", "Ga", "Ga", "Ga", "Ga", "Ga", "Ga", "Ga", "Ga", "Ga", "Ga", "Ga", "Ga"], "cell": [[14.325153, 0.0, 0.0], [0.0, 2.942, 0.0], [5.808942, 0.0, 27.629799]], "positions": [[3.188317, 0.0, 1.02636], [6.536818, 0.0, 5.598318], [9.885319, 0.0, 10.170276], [10.414998, 1.471, 0.946101], [13.763499, 1.471, 5.518059], [2.786847, 1.471, 10.090017], [12.755932, 0.0, 0.943099], [1.77928, 0.0, 5.515057], [5.127781, 0.0, 10.087015], [5.495073, 1.471, 0.998273], [8.843574, 1.471, 5.570231], [12.192075, 1.471, 10.142189], [8.058493, 0.0, 1.163634], [11.406994, 0.0, 5.735592], [14.755495, 0.0, 10.30755], [0.809026, 1.471, 1.226789], [4.157527, 1.471, 5.798747], [7.506028, 1.471, 10.370705], [9.615161, 0.0, 3.408324], [12.963662, 0.0, 7.980282], [16.312163, 0.0, 12.55224], [2.539475, 1.471, 3.345169], [5.887976, 1.471, 7.917127], [9.236477, 1.471, 12.489085], [4.917722, 0.0, 3.628859], [8.266223, 0.0, 8.200817], [11.614724, 0.0, 12.772775], [12.178581, 1.471, 3.573685], [15.527082, 1.471, 8.145643], [4.55043, 1.471, 12.717601], [14.485337, 0.0, 3.545599], [3.508685, 0.0, 8.117557], [6.857186, 0.0, 12.689515], [7.258656, 1.471, 3.625858], [10.607157, 1.471, 8.197816], [13.955658, 1.471, 12.769774], [4.839813, 0.0, 0.031655], [8.188314, 0.0, 4.603613], [11.536815, 0.0, 9.175571], [17.89961, 1.471, 27.606516], [1.114016, 1.471, 4.548675], [4.462517, 1.471, 9.120633], [12.83384, 0.0, 4.540303], [16.182341, 0.0, 9.112261], [5.205689, 0.0, 13.684219], [5.582986, 1.471, 4.595241], [8.931487, 1.471, 9.167199], [12.279988, 1.471, 13.739157], [14.320779, 0.0, 1.751688], [3.344127, 0.0, 6.323646], [6.692628, 0.0, 10.895604], [7.15176, 1.471, 1.763089], [10.500261, 1.471, 6.335047], [13.848762, 1.471, 10.907005], [3.352875, 0.0, 2.82027], [6.701376, 0.0, 7.392228], [10.049877, 0.0, 11.964186], [10.521894, 1.471, 2.808869], [13.870395, 1.471, 7.380827], [2.893743, 1.471, 11.952785], [13.259133, 0.0, 14.692056], [16.621997, 0.0, 19.330031], [5.659708, 0.0, 23.968006], [6.096556, 1.471, 14.692056], [9.45942, 1.471, 19.330031], [12.822284, 1.471, 23.968006], [8.392415, 0.0, 14.70632], [11.755279, 0.0, 19.344295], [15.118143, 0.0, 23.98227], [15.554991, 1.471, 14.70632], [4.592702, 1.471, 19.344295], [7.955566, 1.471, 23.98227], [3.762157, 0.0, 14.90815], [7.125021, 0.0, 19.546125], [10.487885, 0.0, 24.1841], [10.924734, 1.471, 14.90815], [14.287598, 1.471, 19.546125], [17.650462, 1.471, 24.1841], [5.36656, 0.0, 17.161573], [8.729424, 0.0, 21.799548], [12.092288, 0.0, 26.437523], [12.529136, 1.471, 17.161573], [15.892, 1.471, 21.799548], [19.254864, 1.471, 26.437523], [15.061455, 0.0, 17.363403], [18.424319, 0.0, 22.001378], [7.46203, 0.0, 26.639353], [7.898879, 1.471, 17.363403], [11.261743, 1.471, 22.001378], [14.624607, 1.471, 26.639353], [10.194737, 0.0, 17.377667], [13.557601, 0.0, 22.015642], [16.920465, 0.0, 26.653617], [17.357314, 1.471, 17.377667], [6.395025, 1.471, 22.015642], [9.757889, 1.471, 26.653617], [14.922745, 0.0, 13.723087], [3.960456, 0.0, 18.361062], [7.32332, 0.0, 22.999037], [7.760168, 1.471, 13.723087], [11.123032, 1.471, 18.361062], [14.485896, 1.471, 22.999037], [8.531125, 0.0, 18.346636], [11.893989, 0.0, 22.984611], [15.256853, 0.0, 27.622586], [15.693702, 1.471, 18.346636], [19.056566, 1.471, 22.984611], [8.094277, 1.471, 27.622586], [10.028794, 0.0, 15.517768], [13.391658, 0.0, 20.155743], [16.754522, 0.0, 24.793718], [17.19137, 1.471, 15.517768], [6.229081, 1.471, 20.155743], [9.591945, 1.471, 24.793718], [13.425076, 0.0, 16.551955], [16.78794, 0.0, 21.18993], [5.825651, 0.0, 25.827905], [6.2625, 1.471, 16.551955], [9.625364, 1.471, 21.18993], [12.988228, 1.471, 25.827905]]}, "structure_after_relaxing_A": {"symbols": ["O", "O", "O", "O", "O", "O", "O", "O", "O", "O", "O", "O", "O", "O", "O", "O", "O", "O", "O", "O", "O", "O", "O", "O", "O", "O", "O", "O", "O", "O", "O", "O", "O", "O", "O", "O", "Al", "Al", "Al", "Al", "Al", "Al", "Al", "Al", "Al", "Al", "Al", "Al", "Al", "Al", "Al", "Ga", "Ga", "Ga", "Al", "Al", "Al", "Ga", "Ga", "Ga", "O", "O", "O", "O", "O", "O", "O", "O", "O", "O", "O", "O", "O", "O", "O", "O", "O", "O", "O", "O", "O", "O", "O", "O", "O", "O", "O", "O", "O", "O", "O", "O", "O", "O", "O", "O", "Al", "Al", "Al", "Al", "Al", "Al", "Al", "Al", "Al", "Al", "Al", "Al", "Ga", "Ga", "Ga", "Ga", "Ga", "Ga", "Ga", "Ga", "Ga", "Ga", "Ga", "Ga"], "cell": [[14.325153, 0.0, 0.0], [0.0, 2.942, 0.0], [5.808942, 0.0, 27.629799]], "positions": [[3.199756, 0.0, 1.021839], [6.536818, 0.0, 5.598318], [9.882429, -0.0, 10.175579], [10.39571, 1.471, 0.961004], [13.763499, 1.471, 5.518059], [2.788127, 1.471, 10.088593], [12.745394, -0.0, 0.970567], [1.77928, 0.0, 5.515057], [5.125713, -0.0, 10.087513], [5.498394, 1.471, 0.983993], [8.843574, 1.471, 5.570231], [12.194751, 1.471, 10.136549], [8.047248, -0.0, 1.166915], [11.406994, 0.0, 5.735592], [14.759011, 0.0, 10.300977], [0.812712, 1.471, 1.204084], [4.157527, 1.471, 5.798747], [7.505045, 1.471, 10.376898], [9.611645, -0.0, 3.414897], [12.963662, 0.0, 7.980282], [16.323408, 0.0, 12.548959], [2.540458, 1.471, 3.338977], [5.887976, 1.471, 7.917127], [9.232791, 1.471, 12.51179], [4.91979, 0.0, 3.628361], [8.266223, 0.0, 8.200817], [11.625262, 0.0, 12.745307], [12.175905, 1.471, 3.579325], [15.527082, 1.471, 8.145643], [4.547109, 1.471, 12.731881], [14.488227, 0.0, 3.540295], [3.508685, 0.0, 8.117557], [6.845747, -0.0, 12.694035], [7.257376, 1.471, 3.627281], [10.607157, 1.471, 8.197816], [13.974946, 1.471, 12.75487], [4.856178, 0.0, 0.008181], [8.188314, 0.0, 4.603613], [11.537414, -0.0, 9.176767], [17.879625, 1.471, 27.638907], [1.114016, 1.471, 4.548675], [4.461001, 1.471, 9.119183], [12.833242, 0.0, 4.539107], [16.182341, 0.0, 9.112261], [5.189324, -0.0, 13.707693], [5.584502, 1.471, 4.596691], [8.931487, 1.471, 9.167199], [12.299973, 1.471, 13.706766], [14.326013, 0.0, 1.744532], [3.344127, 0.0, 6.323646], [6.687623, -0.0, 10.898953], [7.144986, 1.471, 1.764847], [10.500261, 1.471, 6.335047], [13.852313, 1.471, 10.897478], [3.35788, 0.0, 2.816921], [6.701376, 0.0, 7.392228], [10.044643, -0.0, 11.971342], [10.518343, 1.471, 2.818396], [13.870395, 1.471, 7.380827], [2.900517, 1.471, 11.951027], [13.245965, -0.0, 14.696013], [16.621997, 0.0, 19.330031], [5.661286, 0.0, 23.962087], [6.115646, 1.471, 14.67758], [9.45942, 1.471, 19.330031], [12.820711, 1.471, 23.969567], [8.404917, 0.0, 14.674035], [11.755279, 0.0, 19.344295], [15.119509, 0.0, 23.981873], [15.550735, 1.471, 14.720102], [4.592702, 1.471, 19.344295], [7.952492, 1.471, 23.988484], [3.772677, 0.0, 14.904957], [7.125021, 0.0, 19.546125], [10.48394, -0.0, 24.190483], [10.921281, 1.471, 14.935656], [14.287598, 1.471, 19.546125], [17.649744, 1.471, 24.176125], [5.370505, 0.0, 17.155191], [8.729424, 0.0, 21.799548], [12.081768, -0.0, 26.440716], [12.529854, 1.471, 17.169548], [15.892, 1.471, 21.799548], [19.258317, 1.471, 26.410017], [15.060089, -0.0, 17.363801], [18.424319, 0.0, 22.001378], [7.449528, -0.0, 26.671638], [7.901952, 1.471, 17.357189], [11.261743, 1.471, 22.001378], [14.628863, 1.471, 26.625571], [10.193159, -0.0, 17.383587], [13.557601, 0.0, 22.015642], [16.933633, 0.0, 26.64966], [17.358887, 1.471, 17.376107], [6.395025, 1.471, 22.015642], [9.738799, 1.471, 26.668093], [14.906298, -0.0, 13.744903], [3.960456, 0.0, 18.361062], [7.322386, 0.0, 22.997727], [7.781248, 1.471, 13.687517], [11.123032, 1.471, 18.361062], [14.487401, 1.471, 23.000117], [8.532058, -0.0, 18.347946], [11.893989, 0.0, 22.984611], [15.2733, 0.0, 27.60077], [15.692197, 1.471, 18.345556], [19.056566, 1.471, 22.984611], [8.073197, 1.471, 27.658156], [10.02173, -0.0, 15.526359], [13.391658, 0.0, 20.155743], [16.758685, 0.0, 24.791016], [17.197627, 1.471, 15.515942], [6.229081, 1.471, 20.155743], [9.588452, 1.471, 24.802866], [13.420913, -0.0, 16.554658], [16.78794, 0.0, 21.18993], [5.832715, 0.0, 25.819314], [6.265993, 1.471, 16.542807], [9.625364, 1.471, 21.18993], [12.981971, 1.471, 25.829732]]}}, "run_times": ["r²SCAN relaxation of a strained layer in the DFT code, 2 runs (20 atoms): 22 to 25 s each on 16 vCPUs (AMD EPYC, Intel Xeon).", "r²SCAN bands and permittivity of a strained layer in the DFT code, 2 runs (20 atoms): 74 to 80 s each on 16 vCPUs (Intel Xeon).", "r²SCAN, HSE06, dielectric-dependent hybrid and spin–orbit levels of a strained layer in the DFT code, 2 runs (20 atoms): 34 to 84 s each on 16 vCPUs (AMD EPYC).", "r²SCAN relaxation of the superlattice (120 atoms): 35 s on 16 vCPUs (AMD EPYC)."]}